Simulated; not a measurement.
{"formula": "MgFe3Ru3P4", "space_group": "P-6m2", "property": "magnetocrystalline anisotropy and orbital moments", "method": {"name": "r²SCAN with spin–orbit coupling, in the projected form, by second variation, summed by tetrahedra, without the spins' canting", "program": "dft", "known_error": "On 20 ferromagnetic metals in our tests, given their measured structures and orders, it had the measured easy direction for 16 and the anisotropy constant within a factor of two for 10, but another order can reverse its sign. r²SCAN has no unique form for spins that can tilt. On 60 random magnets with small cells, in the DFT code but with smearing, older PAW data and coarser k-meshes, the spin–orbit part in its multicollinear form, which we trust less, differed from the projected form's by a median of 21%, and had the other sign for 6."}, "notes": ["The anisotropy is for 0 K, and includes the dipolar energy. We haven't tested the orbital moments against measurements.", "An element's sites are numbered as they come in the structure.", "The remaining notes are on the crystal's structure and ground state.", "r²SCAN puts the magnetic metals Cr, Fe and Co too low in energy beside many of their compounds, so one that has been made can seem unstable, most of all where that element is among its competing phases.", "r²SCAN can give a metal moments that are too large, or that the real one lacks, and can choose the wrong order."], "structure": {"cell": {"a": 7.034, "c": 3.345}, "sites": [["Mg", "1a", 0, 0, 0], ["Fe", "3j", 0.547, 0.453, 0], ["Ru", "3k", 0.1972, 0.8028, 0.5], ["P", "1c", "1/3", "2/3", 0], ["P", "3k", 0.8192, 0.1808, 0.5]], "relaxed_in": "r²SCAN", "starting_structure": "a calculated one from the Open Quantum Materials Database"}, "values": {"anisotropy_constant_MJ_per_m3": 0.89, "anisotropy_energy_meV_per_magnetic_atom": 0.27, "easy_axis": "c", "hard_axis": "a", "direction_is_clear_of_the_k_point_error": true, "orbital_moments_μB": {"spins along c": {"Fe": 0.055, "Ru": 0.008, "P2": 0.003}, "spins along [120]": {"Fe": 0.043, "Ru": 0.021, "P2": 0.0}}}, "ground_state": {"method": "r²SCAN", "program": "dft", "energy_above_hull_meV_per_atom": 17, "magnetic_order": "antiferromagnetic"}, "notes_on_the_results": {"notes": ["In the calculated order, spins are parallel out to 4.19 Å, and opposed in 2/3 of the Fe–Fe pairs at 4.51 Å and in 2/3 at 5.61 Å. The real crystal's pattern can be another.", "Spin–orbit coupling is added to the collinear state by second variation. In r²SCAN the spin moments within atomic spheres are Fe ±2.43 and ±2.40; Ru ±0.13 and 0.00; P2 ±0.07 μB.", "The easiest direction is c. Spins along [120] cost 0.267 meV per magnetic atom more, and along a, the hardest, 0.353. The barrier between the first two is K = 0.89 MJ/m³, to within about 0.02 from the k-points and how they are summed. The order has less symmetry than the crystal, and this is for the domain whose spins are reversed by the shortest step along [110] and kept by that along a.", "In meV per magnetic atom, the energy along [120] less that along c is made of +0.233 from spin–orbit coupling in second variation with smearing, +0.006 from removing the smearing and +0.028 from the dipolar fields between the atoms (without a sample's shape). Half the change in each element's spin–orbit energy is Mg +0.000, Fe +0.078, Ru +0.146, P −0.005. That splits what two elements cause together equally between them, and would add up to the first part if second order were exact.", "Orbital moments are means over a site's atoms, projected on orthogonalised (Löwdin) atomic orbitals, in second variation, and positive where parallel to the atom's spin.", "The dipolar part is summed over the spin density of the run without spin–orbit coupling. It leaves out each atom's field on itself, taking an atom to be all the points that lie nearest to it.", "In its projected form, r²SCAN sees the spin density only along the direction that is being tested, so a tilt of the spins away from that direction has no exchange field. Symmetry lets the spins cant when they lie along some of these directions. The projected form leaves out the energy of that canting, which can exceed the whole anisotropy, and reverse its sign.", "The finest k-mesh has 1,296 points. The directions' energies are summed on it by tetrahedra, which have no smearing but converge more slowly with the k-mesh. The density, the spin and orbital moments and the elements' shares have a Gaussian smearing of 0.1 eV. The PAW data and the cutoff, of 561 eV, are the defaults of the DFT code."]}, "run_times": {"this_property": ["r²SCAN single point (22 atoms, 162 k-points, spin-polarised): 59 s on 8 vCPUs (Intel Xeon).", "NumPy and SciPy, dipolar sum over the spin density: 7 s on 8 vCPUs (Intel Xeon).", "r²SCAN single point with force-theorem magnetic anisotropy, continued from the converged state (22 atoms, 162 k-points, 1,296-point k-mesh for the non-self-consistent bands, spin-polarised): 13 min on 8 vCPUs (Intel Xeon).", "Together these used 1.9 vCPU-hours."]}}